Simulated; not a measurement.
{"step": "CH2C(C)CH2* + O* → CH2C(C)CH* + OH*", "face": "Ru(10-15)", "about": "Part of a network of reactions for the thermal atomic layer deposition of Ru on itself. The slab was cut from the crystal at rev-vdW-DF2's lattice (a = 2.711, c = 4.276 Å), and is 7.2 Å thick, with its lowest 50% of atoms held. It has narrow (0001) terraces, between steps of both close-packed sorts. In rev-vdW-DF2's tests of this slab with Cl, CO and an adatom, a finer k-mesh than the energies' moved an energy of adsorption by up to 0.01 eV (0.6%), a wider cell (where the site was the same) by 0.01 eV (0.6%), and more held layers by 0.13 eV (7.0%), where the percentages are of those energies' mean size.", "method": "Plane-wave PAW DFT in our DFT code. rev-vdW-DF2 made the structures and vibrations, from starts that learned potentials proposed, and r²SCAN+rVV10, optB88-vdW and RPBE are single points on those structures. optB88-vdW is close kin to rev-vdW-DF2, so their agreement shows little, and RPBE has no dispersion, so it binds large fragments too weakly. A star marks what is adsorbed. Each fragment is alone in its cell on a clean face, where a film that grows is crowded and rough. Energies are electronic, with no zero-point energy unless they say so. The slab is Ru80, with its lowest 40 atoms held, in a cell of 1.35 nm² by 22.5 Å, with a dipole correction. Its k-mesh is 2×2 shifted for structures and 3×3 for energies, which are extrapolated from a Gaussian smearing of 0.2 eV. Each energy had a search for lower electronic states. rev-vdW-DF2's also tested for a magnet, and the other methods have spin only where it found one. Wavenumbers are with the slab held still, so by the reduced mass the stretch of a bond to one of its atoms is too low, by up to about half where that atom is much the lighter. Reactants and products are each at their lowest found, and apart, from runs that aren't among those timed here. Atoms count as bonded within 1.22 times the sum of their covalent radii plus 0.1 Å, and hollows of different stacking aren't told apart.", "search": "The learned potential PET-MAD began 18 scans and 40 guesses with the bonds half made, and refined the lowest, which it also tried at 24 other places. Another learned potential climbed from 32 copies of the lowest tops. DFT tried 1 of the lowest paths, and a lower one may exist. Moves between sites and conformers are taken to be faster than the step. One calculator jumped between all these structures, which is the likely cause of any warning on its trajectory's energy.", "known_errors": ["Against 15 barriers of small molecules on Ru, Rh, Ir and NiAl, derived from measurements (three are those of functionals that match molecular beams, one of them RPBE), the mean absolute error was 0.41 eV (46% of the mean size) in rev-vdW-DF2, 0.50 (55%) in r²SCAN+rVV10, 0.35 (39%) in optB88-vdW and 0.16 (18%) in RPBE. On average rev-vdW-DF2 put the 7 from the gas 0.56 eV (77%) too low, the 5 splittings on the surface 0.29 eV (31%) too low and the 3 recombinations 0.28 eV (22%) too high. In rev-vdW-DF2, 29 differences between them of over 0.2 eV (0.87 on average) were 58% off, and 86% had the right sign. So rev-vdW-DF2 missed our pass mark (0.2 eV and 25%, with differences under 50% off and 85% right in sign). RPBE met it. Trends between faces are barely tested. No measured case had a halogen, a precursor or a large ligand, or was on Mo or a silicide.", "A random 162 steps were searched again on PET-MAD alone, about three times as hard and from another seed. In rev-vdW-DF2 its top was over 0.1 eV lower (about 14% of a typical barrier) in 24, and that much higher in 11. Only 10 of the lower ones were converged saddles that lead to the products, and those were at most 0.5 eV lower.", "As a test of the program alone, VASP made r²SCAN+rVV10 single points on the same structures for 1099 steps of smaller fragments without spin. Its barriers differed from our DFT code's by a mean 0.004 eV (0.6% of their mean size), and by at most 0.03."], "outcome": "The top is a saddle that was converged on DFT's forces, with a negative curvature along its mode. DFT relaxations from its two sides gave the structures before and after it. Those could stop at 0.05 eV/Å, so either may be a shelf and no true minimum.", "top_above_the_reactants_eV": {"rev-vdW-DF2": 1.98, "r²SCAN+rVV10": 2.08, "optB88-vdW": 2.02, "RPBE": 2.14, "range": "0.16 eV, 8% of their mean size (0.10 eV without RPBE)"}, "reaction_energy_eV": {"rev-vdW-DF2": 0.97, "r²SCAN+rVV10": 0.99, "optB88-vdW": 1.0, "RPBE": 0.95, "range": "0.05 eV, 5% of their mean size (0.03 eV without RPBE)", "signs": "agree"}, "rates": {"about": "By transition-state theory, at kT/h over the highest in free energy of the top and the two sides, with no tunnelling, diffusion or count of equivalent paths. Where two fragments meet, a constant is per site, and is to be multiplied by both coverages. The adsorbate's atoms vibrate harmonically on a rigid slab, with imaginary modes and those under 50 cm⁻¹ raised to that, which understates the entropy of what is loosely bound.", "°C": [200, 300, 400], "forward": {"rev-vdW-DF2_zero_point_change_to_the_top_eV": -0.17, "rev-vdW-DF2_prefactor_over_the_top_at_300_°C_per_s": "6.0e+12", "log10_rate_constant_per_s": {"rev-vdW-DF2": [-6.6, -3.2, -0.8], "r²SCAN+rVV10": [-7.6, -4.0, -1.5], "optB88-vdW": [-7.1, -3.5, -1.1], "RPBE": [-8.3, -4.5, -1.9], "range": [1.7, 1.3, 1.1], "range_without_RPBE": [1.0, 0.8, 0.7]}}, "backward": {"rev-vdW-DF2_zero_point_change_to_the_top_eV": -0.14, "rev-vdW-DF2_prefactor_over_the_top_at_300_°C_per_s": "2.1e+12", "log10_rate_constant_per_s": {"rev-vdW-DF2": [3.0, 4.6, 5.8], "r²SCAN+rVV10": [2.2, 4.0, 5.2], "optB88-vdW": [2.9, 4.5, 5.7], "RPBE": [1.2, 3.1, 4.5], "range": [1.8, 1.5, 1.3], "range_without_RPBE": [0.8, 0.6, 0.6]}}}, "in_rev-vdW-DF2": {"apart": {"CH2C(C)CH2*": "C to 3 Ru; C to 2 Ru; C to 1 Ru (×2)", "O*": "O to 2 Ru", "CH2C(C)CH*": "C to 3 Ru; C to 1 Ru (×2); C to 2 Ru", "OH*": "O to 2 Ru"}, "along_the_path": {"before": {"eV_against_the_top_on_the_structures_mesh": -1.8, "parting_C6–H8_Å": 1.09, "forming_H8–O9_Å": 3.8, "bonded": "C to 3 Ru; C to 2 Ru; C to 1 Ru (×2); O to 2 Ru"}, "top": {"eV_against_the_top_on_the_structures_mesh": 0.0, "parting_C6–H8_Å": 1.5, "forming_H8–O9_Å": 1.17, "bonded": "C to 3 Ru; C to 2 Ru; C to 1 Ru (×2); O to 2 Ru"}, "after": {"eV_against_the_top_on_the_structures_mesh": -0.55, "parting_C6–H8_Å": 3.22, "forming_H8–O9_Å": 0.98, "bonded": "C to 3 Ru; C to 1 Ru (×2); C to 2 Ru; O to 2 Ru"}}, "at_the_top": {"bonds_to_the_slab_Å": {"C1–Ru(s)": [2.02, 2.04, 2.04], "C2–Ru(s)": [2.47, 2.54], "C3–Ru(s)": [2.15], "C6–Ru(s)": [2.01], "O9–Ru(s)": [1.99, 2.1]}, "own_bonds_Å": {"C1–C2": 1.47, "C2–C3": 1.46, "C3–H4": 1.1, "C3–H5": 1.1, "C2–C6": 1.44, "C6–H7": 1.1, "H8–O9": 1.17}, "bader_charge_e": -1.46, "bader_charges_e": {"C1": -0.51, "C2": -0.05, "C3": -0.18, "H4": 0.04, "H5": 0.03, "C6": -0.37, "H7": 0.05, "H8": 0.45, "O9": -0.94}, "work_function_eV": {"clean": 4.87, "with_it": 4.8}, "d_band_centre_of_the_bonded_atoms_when_clean_eV": -1.44, "largest_move_of_a_slab_atom_Å": 0.14, "wavenumbers_cm-1": "1360i 160 226 266 293 362 392 418 484 495 525 555 590 637 659 888 902 979 986 1138 1218 1249 1262 1388 2968 2978 3059", "structure_Å": "C1 0.00 0.00 -0.06; C2 0.90 0.18 1.08; C3 1.51 -1.02 1.66; H4 0.87 -1.91 1.71; H5 2.13 -0.85 2.56; C6 1.25 1.53 1.46; H7 1.73 1.70 2.44; H8 0.56 2.79 1.03; O9 0.38 3.89 0.66; Ru(s) 0.19 1.41 -1.53; Ru(s) 0.49 -1.37 -1.50; Ru(s) -1.93 -0.21 -0.64; Ru(s) 2.49 1.64 -0.11; Ru(s) 2.76 -1.09 -0.08; Ru(s) -0.16 4.04 -1.36; Ru(s) 2.13 4.35 -0.14"}}, "run_times": ["a search for a fragment's poses with the learned potential PET-MAD (88 atoms): 485 s on 16 vCPUs (Intel Xeon).", "a search for a step's saddles with the learned potential PET-MAD (89 atoms): 1,400 s on 16 vCPUs (AMD EPYC).", "rev-vdW-DF2 search for a saddle and its ends in our DFT code, with the learned potential PET-MAD choosing the steps (89 atoms): 1,309 s on 16 vCPUs (Intel Xeon).", "rev-vdW-DF2 relaxation of a slab in our DFT code (80 atoms): 45 s on 16 vCPUs (AMD EPYC).", "rev-vdW-DF2 single point on a slab in our DFT code, with a search for lower electronic states, 3 runs (80 to 89 atoms): 29 to 407 s each on 16 vCPUs (AMD EPYC).", "r²SCAN+rVV10 single point on a slab in our DFT code, with a search for lower electronic states, 2 runs (80 to 89 atoms): 156 to 235 s each on 16 vCPUs (AMD EPYC).", "optB88-vdW single point on a slab in our DFT code, with a search for lower electronic states, 2 runs (80 to 89 atoms): 54 to 59 s each on 16 vCPUs (AMD EPYC).", "RPBE single point on a slab in our DFT code, with a search for lower electronic states, 2 runs (80 to 89 atoms): 37 to 60 s each on 16 vCPUs (AMD EPYC).", "searches for saddles and their ends with a learned potential, and not DFT (89 atoms): 37 s on one shared H100.", "rev-vdW-DF2 force constants of an adsorbate by finite differences in our DFT code, 2 runs (89 atoms): 568 to 1,042 s each on 16 vCPUs (AMD EPYC, Intel Xeon)."]}